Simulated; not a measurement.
{"title": "A matched pair for the selective deposition of HfO₂: Hf(NMe₂)₄, with no inhibitor, on W(110) and on La₂O₃", "precursor": "Hf(NMe₂)₄ [tetrakis(dimethylamido)hafnium]", "series": ["Selective deposition: Hf(NMe₂)₄ [tetrakis(dimethylamido)hafnium], with no inhibitor, on two surfaces. The first is bare W(110), and the second is each member in turn"], "method": "Plane-wave PAW DFT, on periodic slabs. Learned potentials quenched any glass and proposed the poses and paths, and r²SCAN+rVV10 refined the lowest, so it gives the structures, bond lengths and charges. The other functionals' energies are single points on those structures, with hybrids only where the slab has a gap. A lower pose or path may exist, and only a few sorts of first reaction were searched.", "known_errors": "Such calculations failed our test of whether they predict a measured selectivity. A kinetic rule, which we fixed beforehand, turned their energies into a call of growth on one surface, on the other, or with no selectivity. It was right for 22 of 50 published cases (44%), where always saying “no selectivity” is right for 25. Of the 25 selective cases it got 6 and had 3 backwards, and it called 9 of the other 25 selective. Where all the functionals agreed it was right for 19 of 38. On 24 further cases it got 11, as does that same guess. This tests the slabs, the energies and that rule together, and says nothing of any one energy's accuracy. The simpler comparisons of rates that are given here weren't tested themselves, and neither they nor the methods' agreement should be read as a forecast of whether or where a film grows. Each surface is one small, ideal patch, which is taken to stay as it is. A rate is that of the most reactive site that was found, however scarce, so a face with few such sites can seem as reactive as one with many. Steps, grain boundaries, dirt, later reactions, the precursor's decomposition in the gas and the growth of nuclei are left out, so a ratio of first steps' rates isn't a film's selectivity. This method's transition states missed our check against measurements: r²SCAN+rVV10 put 18 of 19, mostly of small molecules on silicon and metals, lower against the gas than experiments do, and was off by 0.38 eV on average (76% of their mean size, or 3.7 decades in a rate at 250 °C), and rev-vdW-DF2 by 0.30 eV (59%). A second check judged r²SCAN+rVV10's mean errors by pass marks that we fixed beforehand. Its measurements are mostly of small molecules, and its desorptions mostly of weakly bound ones, near 200 K. The 55 free-energy barriers to desorption from metals were 22% off, mostly too high, which passes, but is no better than guessing one value for all (rev-vdW-DF2 was 30% off, mostly too low, and misses). Without Au and Ag r²SCAN+rVV10's error is 32%, which would miss. The 31 on bare oxides and graphite were 18% off, which passes (rev-vdW-DF2 was 29% off, and misses). The 20 prefactors of desorption were 1.5 decades off, mostly too high, which only just passes, but is no better than guessing one value for all. The 16 free-energy barriers to a first reaction on metals were 26% off, mostly too low, which misses (rev-vdW-DF2 was 26% off, mostly too low, and misses). The 14 free-energy barriers to a layer's decomposition on metals were 51% off, mostly too high, which misses, and is no better than guessing one value for all (rev-vdW-DF2 was 50% off, and misses). The worst was four times too high, in a perfect layer that left its fragments no free site, and 3 more layers gave no value. The 10 chances that a precursor reacts at a collision were 4.2 decades off, too high in 8, which misses, and is no better than guessing one value for all (rev-vdW-DF2 was 4.0 decades off, too high in 8, and misses). About half of those references are our estimates from the dose that saturates a face, whereas the calculation is for its best site. The 12 chances that H₂ or CH₄ reacts at a collision with a metal were 1.6 decades off, too high in 12, which passes (rev-vdW-DF2 was 1.0 decades off, too high in 10, and passes). The 43 full layers' densities were 27% off, which misses. On metals the outcome was right for 42 of 43 molecules that react on heating, and 18 of 27 that leave whole, which misses. Another 5 of its slowest cases hadn't ended. No rate was checked for a precursor of Mo, Ru or Hf, on a native oxide, or for any precursor on a layer. The La₂O₃ slab isn't in its lowest form. The values here count from the slab as it was prepared, unless they say otherwise. We didn't test whether a state has taken a lower form.", "definitions": "Energies are electronic ones, in eV, with no zero-point term. A binding energy, a top and a reaction energy count from the surface and the molecule apart, and are negative where they lie lower. A reaction's top is its highest saddle, or what stands in for one, and its products may lie higher still. Its barrier is that top above the whole molecule's bound state, as it's given. No barrier was searched between that state and the gas or a path's start, so the desorption barrier is taken as the binding's size. A reaction's values are those of the site where its path was followed, and its product may lie lower at another. A table of the fastest reaction's rates takes each method's own fastest at each temperature. A star marks what is bound to the surface, and ·H a molecule or ligand that has taken up a hydrogen.", "rates": {"about": "Rates are by transition-state theory, from each named method's energies on r²SCAN+rVV10's structures, with a value for each temperature. The spread is the range of the methods' logarithms. rev-vdW-DF2 and optB88-vdW are close kin, so their agreement shows little. Gases are ideal, with their translation, rigid rotation, symmetry number and spin. Calculated vibrations are r²SCAN+rVV10's harmonic ones, of the whole molecule and of the surface's light atoms that it engages. A small imaginary one counts as real, and any under 50 cm⁻¹ is raised to that. Estimated vibrations come from a rule of ours, which turns a gas's rigid motions into soft vibrations and is fitted to calculated ones, so their prefactors are only typical ones. On 919 calculated states, most of them outside that fit, it misses the free energy's thermal part by 12% on average (about 13-fold in a rate at 280 °C), and by far more with bulky ligands, so it's shifted to match a like calculated state where there is one. Every site is taken to cover 0.2 nm², to match the calculated one, to ignore its neighbours and to trap each molecule that strikes it while it's empty. Desorption follows from that by detailed balance. “At once” marks a constant over kT/h, about 10¹³ s⁻¹, where this theory fails and no spread is given. A reaction's rate is how fast an unreacted site is converted for good, if that were its only reaction. A product can fall back until its by-product leaves, or until a further step uses it up, which is assumed to take a second. Only the time that a site spends unreacted is counted, so a rate can exceed that step's. An H atom that splits off an arriving molecule on a metal is assumed not to return. The rate includes the wait for a molecule, so it can't exceed the collisions, and methods that all reach that limit may still differ on the barrier. Tunnelling, other conformers and a weakly bound molecule's free gliding are left out, so the spread isn't the whole error. These are single steps on an ideal face, and not rates of growth.", "celsius": [150, 250, 350], "pressures_Pa": {"precursor": 10}}, "surfaces": {"W(110)": {"is": "bare W(110)", "work_function_eV": {"r²SCAN+rVV10": 4.99}}, "La₂O₃": {"is": "hydroxylated hexagonal La₂O₃(0001), with 10.0 OH per nm²", "note": "The ending has many forms. This is the lowest that a search found in this cell, and an adsorbate may bring about a lower one.", "slab's_band_edges_from_the_vacuum_eV": {"r²SCAN+rVV10": {"highest_filled": -4.61, "lowest_empty": -0.85}, "HSE06-D3(BJ)": {"highest_filled": -5.22, "lowest_empty": -0.83}}}}, "precursor_on_the_clean_surfaces": {"W(110)": {"cell": "1.13 nm², 64 atoms before the gas, 3×3 k-points and 510 eV", "whole_molecule": {"held_by": "3 bonds between its Hf and the face's W and 3 bonds between its N and the face's W", "shortest_distances_Å": {"its Hf to the face's W": 2.97, "its N to the face's W": 2.3}, "its_most_stretched_bond": "Hf–N, by 7%", "bader_charge_of_the_bound_molecule_e": -0.37, "binding_energy_eV": {"r²SCAN+rVV10": -4.02, "rev-vdW-DF2": -3.41, "optB88-vdW": -3.36, "spread": "0.66 eV (16%)"}, "vibrations": "calculated", "desorption": {"log10_prefactor_per_second_at_250_C": 23.8, "log10_rate_constant_per_second": {"r²SCAN+rVV10": [-23.7, -14.6, -8.5], "rev-vdW-DF2": [-16.6, -8.8, -3.6], "optB88-vdW": [-15.9, -8.3, -3.2], "spread": [7.8, 6.3, 5.3]}}}, "fastest_reaction_by_r²SCAN+rVV10_at_250_C": {"equation": "Hf(NMe₂)₄ → C₈H₂₃HfN₄* + H*, by C–H scission", "sort": "scission of one of its C–H bonds", "lengths_at_its_top_Å": {"C–H, parting": 1.48}, "bader_charge_of_the_gas's_atoms_at_its_end_e": -1.24, "reaction_energy_eV": {"r²SCAN+rVV10": -4.89, "rev-vdW-DF2": -4.13, "optB88-vdW": -3.96, "spread": "0.93 eV (19%)"}, "vibrations": "calculated", "log10_prefactor_per_second_at_250_C": 13.2}, "other_reactions": [{"equation": "Hf(NMe₂)₄ → Hf(NMe₂)₃* + NMe₂*", "doubts": ["Some of these results are doubtful; see the notes after them."], "r²SCAN+rVV10": {"reaction_energy_eV": -4.24}, "notes_on_the_results": {"doubts": ["At 250 °C its product mostly falls back.", "One of its bonds parts where no saddle was located, so its saddle is that of another stage."]}}]}, "La₂O₃": {"cell": "1.20 nm², 108 atoms before the gas, 1×1 k-points and 540 eV", "doubts": ["Some of these results are doubtful; see the notes after them."], "whole_molecule": {"held_by": "2 bonds between its Hf and the face's O, 2 bonds between its N and the face's La and 1 hydrogen bond between its N and the face's H", "shortest_distances_Å": {"its Hf to the face's O": 2.21, "its N to the face's La": 2.83, "its N to the face's H": 1.92}, "its_most_stretched_bond": "Hf–N, by 11%", "bader_charge_of_the_bound_molecule_e": -0.08, "binding_energy_eV": {"r²SCAN+rVV10": -2.03, "rev-vdW-DF2": -1.44, "optB88-vdW": -1.82, "HSE06-D3(BJ)": -2.25, "ωB97M-V": -2.15, "spread": "0.81 eV (40%)"}, "vibrations": "calculated"}, "fastest_reaction_by_r²SCAN+rVV10_at_250_C": {"equation": "O–H* + Hf(NMe₂)₄ → O–Hf(NMe₂)₃* + HNMe₂", "sort": "exchange of its NMe₂ with the face's O–H", "lengths_at_its_top_Å": {"O–H, parting": 1.14, "H–N, forming": 1.38, "Hf–O, forming": 2.18}, "vibrations": "calculated", "log10_prefactor_per_second_at_250_C": 12.9, "notes_on_the_results": {"doubts": ["A path with a saddle 0.21 eV lower was passed over, for its poorer product or its other stages."]}}, "other_reactions": [{"equation": "Hf(NMe₂)₄ → Hf(NMe₂)₃* + NMe₂*", "doubts": ["Some of these results are doubtful; see the notes after them."], "r²SCAN+rVV10": {"reaction_energy_eV": -1.78}, "notes_on_the_results": {"doubts": ["At 250 °C its product mostly falls back.", "Another proposed path, which might be lower, came to nothing in DFT.", "A path with a saddle 0.29 eV lower was passed over, for its poorer product or its other stages.", "Its reaction energy is that of a lower form of the product, to which no way was calculated."]}}], "notes_on_the_results": {"doubts": ["The face has rearranged under the bound molecule, in that 1 of its La–O bonds parted. The binding includes that, and no barrier to it was searched for."]}}}, "comparison": {"about": "These are calculated steps on ideal slabs, and no forecast of whether or where a film grows, even where the methods agree. A rule that we built on such steps called 22 of 50 published cases of selective deposition rightly (44%), where always saying “no selectivity” gets 25. What follows comes from the same states as the rates above. The precursor's uptake is how often an empty site gains it for at least a second. Where the bound molecule stays that long, every collision is assumed to count, less any that a calculated saddle before that state turns back. Otherwise it's the collisions times the chance of its likeliest reaction that leaves its central atom there. It has a range where a product can fall back or carry that atom off, or where the whole molecule, if it ignored its neighbours, would fill most sites but leaves within a second, as the further step that uses that state up takes a second or no time. Where r²SCAN+rVV10 has a by-product leave within that second, its calculated exit is the further step, and gives no range.", "log10_of_the_precursor's_uptake_on_W(110)_over_that_on_La₂O₃": {"r²SCAN+rVV10": [0.0, 0.0, 0.0], "rev-vdW-DF2": [0.0, 0.1, 1.4], "optB88-vdW": [0.0, 0.0, 0.0], "spread": [0.0, 0.1, 1.4]}, "at_250_C": "By r²SCAN+rVV10, on W(110) the precursor binds by 4.0 eV and stays, and is assumed to be taken up at every collision, which is an upper limit, as any barrier on its way in is left out. On La₂O₃ the precursor is taken up by reacting (O–H* + Hf(NMe₂)₄ → O–Hf(NMe₂)₃* + HNMe₂), at about 10^4 s⁻¹. Its calculated uptake is within tenfold on the two by all 3 methods. It's over 1 s⁻¹ on both by all 3 methods."}, "run_times": {"about": "Measured hours of all the calculations that this pair draws on, most of which other records share. A card is a GPU.", "programs": ["dft", "dft", "PET-MAD-S 1.6.0", "simple-dftd3 1.7"], "r²SCAN+rVV10": {"core_hours": 624.69}, "rev-vdW-DF2": {"core_hours": 22.5}, "optB88-vdW": {"core_hours": 25.91}, "HSE06-D3(BJ)": {"core_hours": 35.86, "card_hours": 0.01}, "ωB97M-V": {"core_hours": 90.04, "card_hours": 0.01}, "searches, and other runs": {"core_hours": 131.39, "card_hours": 0.11}}}